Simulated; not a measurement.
{"formula": "Fe2Ge3O8", "space_group": "C2/m", "property": "band gap and magnetic moments under pressure", "method": {"name": "r²SCAN+U (U = 2.5 eV on Fe), from cells of slightly less and more volume with the shape and atoms relaxed, at 0 K", "program": "dft", "known_error": "In our tests of r²SCAN on nine mostly stiff crystals without moments, the gap's dE/d ln V was on average 1.0 eV from the measured one and its dE/dP 7 meV per GPa, though a soft crystal's error per GPa can be many times that, and those tests say nothing of a magnet's slopes."}, "notes": ["The remaining notes are on the crystal's structure and ground state.", "In our tests on oxides, the gap in r²SCAN with a U missed measured ones by 0.5 eV on average, and was about as often too wide as too narrow.", "r²SCAN+U can choose the wrong magnetic order, or give one to a crystal that really has none."], "structure": {"cell": {"a": 10.103, "b": 5.729, "c": 4.903, "beta": 103.5}, "sites": [["Fe", "4i", 0.2861, 0, 0.8776], ["Ge", "2a", 0, 0, 0], ["Ge", "4h", 0, 0.2583, 0.5], ["O", "4i", 0.099, 0, 0.3753], ["O", "4i", 0.3962, 0, 0.593], ["O", "8j", 0.1102, 0.2247, 0.8705]], "relaxed_in": "r²SCAN+U (U = 2.5 eV on Fe)", "starting_structure": "a calculated one from the Alexandria database"}, "values": {"gap_slope_with_pressure_meV_per_GPa": 26.8, "gap_slope_with_log_volume_eV": -4.28, "least_direct_gap_slope_with_log_volume_eV": -4.04, "log_moment_slope_with_log_volume": 0.02, "hydrostatic_bulk_modulus_GPa": 160}, "ground_state": {"method": "r²SCAN+U", "program": "dft", "energy_above_hull_meV_per_atom": 36, "band_gap_eV": 1.85, "magnetic_order": "antiferromagnetic"}, "notes_on_the_results": {"notes": ["With 2% less and more volume (steps of 0.02 in ln V), and the shape and atoms relaxed, in the same magnetic order, the pressure changes by +3.33 and −3.07 GPa, which is a bulk modulus of 160 GPa. Each 1% of volume changes a by 0.37%, b by 0.28% and c by 0.26%, and the angles too.", "The r²SCAN+U gap changes by +88 meV when squeezed and by −83 meV when stretched, so dE/d ln V is −4.28 eV and dE/dP is 26.8 meV per GPa.", "The least direct gap changes by +82 meV when squeezed and by −80 meV when stretched, so its dE/d ln V is −4.04 eV and its dE/dP is 25.2 meV per GPa.", "The integral of the spin density's size, which is 0.61 μB per atom, changes by −0.05% when squeezed and by +0.05% when stretched, so d ln m/d ln V is 0.02."]}, "run_times": {"this_property": ["r²SCAN+U relaxation in a fixed cell, 7 runs (26 atoms, 147 k-points, spin-polarised): from 31 s (3 steps) to 65 s (5 steps) on 16 vCPUs (AMD EPYC), summing to 5.4 min.", "r²SCAN+U single point with band energies, 3 runs (26 atoms, 147 k-points, bands at 51 k-points, spin-polarised): 24 to 28 s each on 16 vCPUs (AMD EPYC), summing to 77 s.", "Together these used 1.8 vCPU-hours."]}}